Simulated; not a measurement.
{"formula": "Ni2Sc2O7", "space_group": "Fd-3m", "property": "point defect", "of": {"defect": "Fe on Ni's site"}, "method": {"name": "HSE06 supercell at one k-point, with the atoms held where r²SCAN left them after a search in PBEsol, and corrected for its size", "program": "VASP 6.6.1, with our DFT code for the band gap and the permittivities, and pydefect 0.10.1 for the correction", "known_error": "Twelve levels of V to Ni in five semiconductors, none an oxide or halide, lay 0.2 eV too near the valence band on average and up to 0.75."}, "notes": ["VASP then ran HSE06 on five of the defect's structures and on the perfect cell, with the atoms held. Those are the states that were stable in r²SCAN or might become so, with any other spin that lay lowest in PBEsol but that neither of the two could hold, and the hybrid hasn't tested any other charge. The valence-band top is the perfect cell's highest level, moved by r²SCAN's step from its k-point to the true top, and the gap of 2.0 eV is HSE06's by our DFT code.", "Only the nearest neighbours are listed, so longer bonds may be left out. The host's Ni may turn high-spin beside a defect, which wasn't sought, so lower states may have been missed."], "caution": "Some of these results are doubtful; see the notes after them.", "values": {"host_band_gap_eV": 2.0, "stable_charges": [1, 0], "further_charges_may_be_stable": true, "transition_levels": [{"charges": "+1/0", "above_valence_band_eV": 0.88, "below_conduction_band_eV": 1.13}]}, "structure": {"origin_choice": 2, "cell": {"a": 9.449}, "sites": [["Ni", "16c", 0, 0, 0], ["Sc", "16d", 0.5, 0.5, 0.5], ["O", "8b", 0.375, 0.375, 0.375], ["O", "48f", 0.335, 0.125, 0.125]], "relaxed_in": "r²SCAN", "starting_structure": "a guess, made by putting other elements into another crystal's structure, and relaxing or resizing it with learned potentials"}, "ground_state": {"method": "r²SCAN", "program": "our DFT code", "energy_above_hull_meV_per_atom": 0, "magnetic_order": "none"}, "notes_on_the_results": {"notes": ["Charges from +4 to −4 were calculated, in a supercell of 88 atoms whose images lie 9.4 Å apart. There, at one mean-value k-point, away from Γ, VASP relaxed 44 defect structures with PBEsol, and then, with r²SCAN, the best at each charge that the defect held. A relaxation stops, often at its first step in the second functional, once it is predicted to gain under 4 meV more in the first or 8 meV in the second, and that gain is counted. One that runs out of steps may have up to 50 meV left. The size correction (after Kumagai and Oba) uses a static permittivity of 22.", "As the Fermi level rises through the gap, the defect's charge goes from +1 to 0. (+1/0) lies 0.88 eV above the valence-band top and 1.13 eV below the conduction-band bottom. No negative state was found to be stable in the gap.", "Counting from the valence-band top, the study from r²SCAN's energies, in the same gap, has (+1/0) at 1.21 eV.", "At a charge of 0, with two unpaired electrons and 90% of the atoms' spin on one Fe, it has 6 O at 1.85 Å, where Ni had 6 O at 1.85 Å. At a charge of +1, with three unpaired electrons and 95% of the atoms' spin on one Fe, it has 6 O at 1.84 Å, where Ni had 6 O at 1.85 Å.", "In HSE06 some of the charge is in a band at a charge of +4 and +2, so those are left out.", "Where Fe has a partly filled d or f shell, its levels are less sure, since its structures and spins come from semilocal functionals, and a hybrid too can misplace such a shell. At a charge of −2 a state with two unpaired electrons lay lowest in PBEsol, but had some of its charge in a band. So the one that was kept, with no unpaired electrons, may be an excited state, and that charge more stable than it seems.", "These further numbers aren't settled. A state at a charge of +2 isn't counted, since some of the charge is in a band. A state at a charge of −2 isn't counted, since a carrier is held only weakly or loosely, and a distortion that wasn't calculated might trap it. If they are counted, then by HSE06's own states, at +4, +2, +1, 0 and −2, (+2/+1) lies 0.13 eV above the valence-band top, and (0/−2) lies 0.12 eV below the conduction-band bottom. The energy of so spread an electron depends on the cell. At its one k-point, the perfect crystal's lowest empty level lies 0.21 eV above the conduction-band bottom, and the electron gains up to 0.16 eV by exchange with itself. The energy of so spread a hole depends on the cell. At its one k-point, the perfect crystal's highest filled level lies 0.16 eV below the valence-band top, and the hole gains up to 0.16 eV by exchange with itself.", "The remaining notes are on the crystal's structure and ground state.", "At its size, the gap in r²SCAN is typically 20 to 40% too narrow, by our tests, and can be under half the real one."]}, "run_times": {"this_property": ["Our DFT code, r²SCAN single point (22 atoms, 4×4×4 k-mesh): 8 s on 4 vCPUs (Intel Xeon).", "Our DFT code, HSE06 single point (22 atoms, 4×4×4 k-mesh): 49 s on 16 vCPUs (Intel Xeon).", "Our DFT code, r²SCAN single point with band energies (22 atoms, 5×5×5 k-mesh, bands at 4 k-points): 10 s on 4 vCPUs (Intel Xeon).", "Our DFT code, r²SCAN DFPT Γ-point phonons, permittivity and Born charges with their ground state (22 atoms, 5×5×5 k-mesh, further k-points of its own for the field's response): 97 s on 16 vCPUs (Intel Xeon).", "pydefect, finite-size charge corrections, 53 runs: 2 to 4 s each on 4 vCPUs, summing to 2.1 min.", "Its runs, timed or not, include those on the perfect crystal, and the semilocal search for the defect's structures."]}}